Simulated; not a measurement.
{"step": "Si–O + H₂O → Si–OH + H–O", "site": "one of the stack's own Si–O bonds", "place": "0.6 Å into the amorphous SiO₂ from interface 1, monoclinic HfO₂(001) under amorphous SiO₂", "stack": "monoclinic HfO₂(001) on amorphous SiO₂", "series": ["the reactions of one bond (at Si171–O248, one of the stack's own Si–O bonds) in a stack of monoclinic HfO₂(001) on amorphous SiO₂, by the reagent", "the step X–Y + H₂O → X–OH + H–Y (X and Y are the bond's own atoms), at the bonds of one interface in a stack of monoclinic HfO₂(001) on amorphous SiO₂, at interface 1, monoclinic HfO₂(001) under amorphous SiO₂"], "model": "The clean cell has 267 atoms and is 11.5 × 11.6 Å in the plane. It repeats 13 Å of monoclinic HfO₂ and 14 Å of amorphous SiO₂, with no vacuum. The periodic stack has 13 Å of monoclinic HfO₂(001), at its own lattice, and 14 Å of amorphous SiO₂, with two abrupt interfaces and no hydrogen. The glass was melted and quenched between the crystal's faces, with springs to keep the crystal whole, on the learned potential NEP89, and then annealed on the learned potential PET-MAD, while a restraint kept the layers from polarising along the normal. This one was chosen from 8 that r²SCAN relaxed, by their energies, gaps, built-in fields and odd coordinations. r²SCAN aged it by keeping whichever of 377 local disturbances lowered it, and relaxed its atoms and its period. It is one model of many possible local structures.", "method": "Plane-wave PAW DFT in our DFT code, with waves that fade out about a cutoff of 510 eV and end at 561, the one k-point (¼, ¼, ¼) and 0.01 eV of Gaussian smearing. A model of springs sketched routes for this step, with its possible partners and the sides from which they meet. PET-MAD and another learned potential followed those, and proposed 5 routes. The meta-GGA r²SCAN took a single point at each one's top, and relaxed the ends of each, with all atoms free in a fixed lattice. It ran a climbing-image nudged elastic band of five inner images on 3 of them, and the one with about the lowest top is given, with a preference for the named bonds and for low ends. The screened hybrid HSE06 then relaxed that route's ends and band again. The values in the double range-separated hybrid HISS are single points on HSE06's structures. The values in r²SCAN+rVV10 and the GGA RPBE are single points on r²SCAN's structures. The periodic images of each stage's fitted dipole are removed by this study's own model of layered dielectrics. Every functional's start, top and end were solved with a search for lower electronic states. This is one step at one site of one model, and another mechanism can be lower. The energies have no vibrations, tunnelling or temperature.", "known_errors": "Against 10 measured activation energies of H₂'s reaction with dangling bonds and of the H's loss, with zero-point terms, HSE06 was 0.35 eV off on average (16% of their size). That missed our marks, but beat predicting no change between like cases. The others' mean misses were: HISS 0.36 eV (17%), r²SCAN 0.39 eV (18%). At the Si and Ge of a channel, its barriers counted from H₂ in the gas were on average 0.33 eV too low (21%), and its energies to free an H atom 0.48 eV too high (18%). Some of the measured barriers count from H₂ dissolved in the oxide, which could move that first error by 0.1 eV (6%) either way. Those are all in Si, SiGe, SiC or SiO₂, and no other material's, passivant's or step's energy was checked. In 162 cases drawn at random, a wider search from another seed found a top over 0.1 eV lower in r²SCAN for 11, by up to 1.05 eV (65% of its barrier). In 124 cases, VASP's r²SCAN barrier on the same structures differed by 0.01 eV on average (0.9%).", "notes": ["In HSE06 and r²SCAN the step between the relaxed ends differs from its name, as Si171–O253 also breaks and O133–Si171 also forms."], "conventions": "The reaction energy is the end's less the start's. Each is this route's own local minimum, with the reactants or the products side by side, and their lowest form can lie well under it. Atoms keep their numbers in the clean stack, but for added ones and the site's own H, which follow those, and z runs across the layers. Each near atom is given in one periodic image, so a bond may cross the cell's edge. An IAO charge is an atom's charge in our DFT code's intrinsic atomic orbitals.", "bonds_in_HSE06": {"broken": ["Hf43–O133", "Si171–O248", "Si171–O253", "O268–H270"], "formed": ["O133–Si171", "Si171–O268", "O248–H270"]}, "barrier_eV": {"HSE06": 1.59, "HISS": 1.71, "r²SCAN": 1.44, "r²SCAN+rVV10": 1.4, "RPBE": 1.63}, "reverse_barrier_eV": {"HSE06": 1.5, "HISS": 1.59, "r²SCAN": 1.42, "r²SCAN+rVV10": 1.38, "RPBE": 1.59}, "reaction_energy_eV": {"HSE06": 0.09, "HISS": 0.11, "r²SCAN": 0.02, "r²SCAN+rVV10": 0.03, "RPBE": 0.04}, "eV over the neutral site alone and H₂O in the gas": {"start": {"HSE06": -0.2, "HISS": -0.24, "r²SCAN": -0.38, "r²SCAN+rVV10": -0.58, "RPBE": 0.05}, "top": {"HSE06": 1.39, "HISS": 1.47, "r²SCAN": 1.06, "r²SCAN+rVV10": 0.82, "RPBE": 1.68}, "end": {"HSE06": -0.11, "HISS": -0.13, "r²SCAN": -0.36, "r²SCAN+rVV10": -0.55, "RPBE": 0.09}}, "agreement_of_the_functionals": {"spread_of_the_barrier": "0.31 eV, or 19% of HSE06's barrier", "all_give_the_reaction_energy_one_sign": true}, "paths": {"HSE06": {"distance_along_it_angstrom": [0.0, 1.92, 3.69, 5.55, 7.64, 9.12, 11.25], "uncorrected_energy_eV": [0.0, 0.32, 0.63, 1.59, 0.66, 0.39, 0.09], "lengths_angstrom": {"Hf43–O133": [2.25, 2.28, 2.5, 2.72, 2.68, 2.93, 3.03], "O133–Si171": [2.39, 2.25, 1.93, 1.66, 1.65, 1.64, 1.65], "Si171–O248": [1.7, 1.73, 1.87, 2.58, 2.96, 3.16, 3.47], "Si171–O253": [1.64, 1.65, 1.77, 1.78, 2.85, 3.18, 3.29], "Si171–O268": [4.34, 3.09, 1.98, 1.8, 1.6, 1.6, 1.6], "O248–H270": [4.77, 3.88, 2.78, 1.26, 0.97, 0.97, 1.0], "O268–H270": [0.96, 0.96, 0.97, 1.2, 2.88, 3.25, 3.66]}}, "r²SCAN": {"distance_along_it_angstrom": [0.0, 2.05, 3.76, 5.65, 7.46, 9.37, 11.19], "uncorrected_energy_eV": [0.0, 0.34, 0.56, 1.44, 0.66, 0.25, 0.02], "lengths_angstrom": {"Hf43–O133": [2.25, 2.29, 2.49, 2.71, 2.55, 2.94, 3.01], "O133–Si171": [2.41, 2.25, 1.93, 1.66, 1.66, 1.65, 1.65], "Si171–O248": [1.7, 1.74, 1.87, 2.6, 2.91, 3.19, 3.48], "Si171–O253": [1.65, 1.66, 1.78, 1.79, 2.64, 3.19, 3.28], "Si171–O268": [4.33, 3.06, 1.98, 1.81, 1.61, 1.6, 1.6], "O248–H270": [4.81, 3.85, 2.79, 1.27, 0.97, 0.98, 1.0], "O268–H270": [0.96, 0.96, 0.98, 1.2, 2.74, 3.34, 3.66]}}}, "hydrogen's_vibrations_in_r²SCAN": {"moving_atoms_with_all_others_held": ["H270"], "harmonic_modes_per_cm": {"start": [384, 1132, 3696], "top": ["766i", 1401, 1595], "end": [862, 1193, 2868]}, "zero_point_energy_to_add_eV": {"barrier": {"H": -0.137, "D": -0.097}, "reverse_barrier": {"H": -0.119, "D": -0.084}, "reaction_energy": {"H": -0.018, "D": -0.013}}}, "rates": {"about": "Estimates as (kT/h) exp(−barrier/kT), with any zero-point term above, and with no entropy or tunnelling. They are for atoms that already lie as at that end, so the supply of a reactant isn't in them. A barrier under 0.15 eV has none, nor has a path with no top between its ends, or an end that is held or that lies over a dip. The isotope ratio is from the harmonic partition functions of the modes above. An error of 0.1 eV is a factor of 18 at 125 °C, and of 6 at 400 °C.", "forward at 125 °C": {"log10_per_second": {"HSE06": -5.5, "HISS": -7.0, "r²SCAN": -3.6, "r²SCAN+rVV10": -3.1, "RPBE": -6.0}, "spread_in_decades": 3.9, "rate_over_that_with_D_for_every_moving_H": 3.9}, "forward at 400 °C": {"log10_per_second": {"HSE06": 2.3, "HISS": 1.4, "r²SCAN": 3.4, "r²SCAN+rVV10": 3.7, "RPBE": 2.0}, "spread_in_decades": 2.3, "rate_over_that_with_D_for_every_moving_H": 2.5}, "reverse at 125 °C": {"log10_per_second": {"HSE06": -4.6, "HISS": -5.7, "r²SCAN": -3.5, "r²SCAN+rVV10": -3.0, "RPBE": -5.7}, "spread_in_decades": 2.7, "rate_over_that_with_D_for_every_moving_H": 3.0}, "reverse at 400 °C": {"log10_per_second": {"HSE06": 2.8, "HISS": 2.1, "r²SCAN": 3.4, "r²SCAN+rVV10": 3.7, "RPBE": 2.1}, "spread_in_decades": 1.6, "rate_over_that_with_D_for_every_moving_H": 2.1}}, "electrons_in_HSE06": {"gap of monoclinic HfO₂, eV": 5.68, "start": {"iao_charges": {"O268": -0.81, "H269": 0.39, "H270": 0.39, "Si171": 1.77, "O248": -0.88}, "localised orbitals over the valence edge of monoclinic HfO₂": [{"eV": 0.46, "spin": "both", "filling": 1.0, "largest_shares": {"O268": 0.76}}]}, "top": {"iao_charges": {"O268": -0.73, "H269": 0.42, "H270": 0.37, "Si171": 1.72, "O248": -0.89}}, "end": {"iao_charges": {"O268": -0.82, "H269": 0.41, "H270": 0.38, "Si171": 1.79, "O248": -0.82}}}, "ends_in_HSE06": {"start": [{"atom": "O268", "bonds_angstrom": {"H270": 0.96, "H269": 0.962}, "bond_angles_degrees": [105.6]}, {"atom": "H269", "bonds_angstrom": {"O268": 0.962}}, {"atom": "H270", "bonds_angstrom": {"O268": 0.96}}, {"atom": "Si171", "bonds_angstrom": {"O142": 1.571, "O135": 1.63, "O253": 1.642, "O248": 1.702}, "bond_angles_degrees": [97.8, 102.8, 107.7, 109.8, 112.7, 123.5]}, {"atom": "O248", "bonds_angstrom": {"Si189": 1.691, "Si171": 1.702, "Hf48": 2.323}, "bond_angles_degrees": [91.2, 116.1, 152.7]}], "end": [{"atom": "O268", "bonds_angstrom": {"H269": 0.963, "Si171": 1.599}, "bond_angles_degrees": [114.5]}, {"atom": "H269", "bonds_angstrom": {"O268": 0.963}}, {"atom": "H270", "bonds_angstrom": {"O248": 0.997}}, {"atom": "Si171", "bonds_angstrom": {"O268": 1.599, "O142": 1.629, "O135": 1.639, "O133": 1.65}, "bond_angles_degrees": [98.5, 102.7, 105.3, 109.1, 118.1, 122.2]}, {"atom": "O248", "bonds_angstrom": {"H270": 0.997, "Si189": 1.673, "Hf48": 2.295}, "bond_angles_degrees": [108.6, 116.3, 131.8]}]}, "near_atoms_in_HSE06_angstrom": {"start": {"H270": [-2.11, 0.47, 1.63], "O268": [-2.32, 1.4, 1.73], "O248": [1.82, -0.27, -0.98], "H269": [-2.31, 1.76, 0.84], "Si171": [1.03, 1.24, -1.02], "O135": [-0.42, 1.02, -1.72], "O267": [-1.46, -1.48, 1.15], "O142": [0.93, 1.61, 0.5], "Si189": [2.07, -1.82, -0.34], "O192": [0.62, 1.09, 2.99], "Si186": [1.66, 1.71, 1.93], "Si161": [-2.26, -2.17, -0.11], "O232": [3.17, -1.62, 0.82], "O242": [0.83, -2.36, 0.49], "O191": [-0.07, -2.3, -2.24], "O133": [0.32, 3.5, -1.28], "O253": [2.05, 1.98, -2.07], "O121": [1.36, -0.25, -3.5], "O244": [2.37, -2.92, -1.48], "O266": [-2.51, 2.88, -0.9], "O218": [3.06, 0.88, 1.86], "Hf50": [-1.41, 2.72, -2.54], "Hf48": [3.17, 0.32, -2.77], "O235": [-1.43, -0.2, 4.14], "O233": [4.24, -1.2, -1.69], "Hf43": [1.75, 4.04, -2.94], "Si166": [-3.86, 3.71, -0.64], "O260": [-4.05, 3.54, 0.95], "Si160": [-4.17, 3.95, 2.51]}, "top, those over 0.1 Å from the start": {"H270": [0.0, 0.0, 0.0], "O268": [-0.43, 1.06, 0.34], "O248": [0.68, -0.76, -0.73], "H269": [-1.36, 1.16, 0.11], "Si171": [0.68, 1.81, -0.86], "O135": [-0.44, 1.26, -1.99], "O267": [-1.35, -1.6, 1.24], "O142": [1.87, 1.56, 0.23], "Si189": [1.68, -1.95, -0.17], "O192": [0.77, 0.81, 2.67], "Si186": [1.91, 1.63, 1.85], "Si161": [-2.23, -2.21, 0.0], "O232": [2.83, -1.24, 0.73], "O242": [0.93, -2.9, 0.9], "O191": [-0.34, -2.56, -2.41], "O133": [0.22, 3.41, -0.89], "O253": [1.89, 2.1, -2.14], "O121": [1.38, -0.36, -3.33], "O244": [2.18, -2.94, -1.39], "O266": [-2.57, 2.79, -0.96], "O218": [3.35, 0.95, 2.17], "Hf50": [-1.56, 2.8, -2.69], "Hf48": [3.1, 0.51, -2.77], "O235": [-1.39, -0.02, 4.06], "O233": [4.06, -1.11, -1.71]}, "end, those over 0.1 Å from the start": {"H270": [1.51, 0.11, -0.33], "O268": [-1.44, 1.78, 1.05], "O248": [1.96, -0.56, -0.92], "H269": [-2.32, 2.13, 0.86], "Si171": [-0.42, 1.86, -0.18], "O135": [-0.73, 1.13, -1.62], "O267": [-1.3, -1.46, 1.11], "O142": [0.95, 1.23, 0.45], "Si189": [2.22, -2.07, -0.25], "Si186": [1.65, 1.54, 1.9], "O232": [3.3, -1.86, 0.92], "O242": [0.95, -2.58, 0.59], "O133": [0.0, 3.35, -0.74], "O253": [2.09, 2.24, -2.28], "O121": [1.27, -0.17, -3.45], "O244": [2.41, -3.16, -1.42], "O266": [-2.63, 2.86, -1.02], "O218": [3.04, 0.71, 1.84], "Hf50": [-1.55, 2.77, -2.7], "Hf48": [2.98, 0.54, -2.65], "O233": [4.28, -1.33, -1.6], "Hf43": [1.87, 4.03, -3.03]}}, "other_routes_in_r²SCAN": ["Its top lies 0.12 eV over the given one's, and in it Si171–O253 also breaks and Si171–O248 doesn't change as named.", "Its top lies 0.18 eV over the given one's, and in it Si171–O253 also breaks and O133–Si171 also forms."], "run_times": ["r²SCAN relaxation in our DFT code (267 atoms): 128 s on 16 vCPUs (AMD EPYC).", "r²SCAN single point with a search for lower states in our DFT code, 4 runs (267 to 270 atoms): 174 to 363 s each on 32 vCPUs (AMD EPYC, AMD EPYC 9755).", "sketches of the reaction's routes from a model of springs: 4 s on 2 vCPUs (AMD EPYC).", "searches for saddles and their ends with a learned potential, and not DFT (270 atoms): 149 s on one shared H100.", "r²SCAN single point in our DFT code, 5 runs (270 atoms): 112 to 202 s each on 16 vCPUs (AMD EPYC 9755, Intel Xeon, Intel Xeon 6975P-C).", "r²SCAN relaxation of a reaction's end in our DFT code, 10 runs (270 atoms): 219 to 752 s each on 16 vCPUs (AMD EPYC, AMD EPYC 9755, Intel Xeon, Intel Xeon 6975P-C).", "search of the reaction's routes with the learned potential PET-MAD (270 atoms): 917 s on 16 vCPUs (Intel Xeon).", "r²SCAN elastic band in our DFT code, 3 runs (270 atoms): 1,560 to 1,851 s each on 32 vCPUs (AMD EPYC 9755, Intel Xeon).", "HSE06 relaxation in our DFT code (267 atoms): 445 s on 32 vCPUs (AMD EPYC).", "HSE06 single point with a search for lower states in our DFT code (267 atoms): 61 s on one H200.", "HSE06 relaxation of a reaction's end in our DFT code (270 atoms): 26 s on one H100.", "HSE06 relaxation of a reaction's end in our DFT code (270 atoms): 532 s on 32 vCPUs (Intel Xeon).", "HSE06 elastic band in our DFT code (270 atoms): 176 s on one H100.", "HSE06 single point with a search for lower states in our DFT code, 3 runs (270 atoms): 63 to 67 s each on one H100.", "HISS single point with a search for lower states in our DFT code, 3 runs (270 atoms): 81 to 84 s each on one H100.", "HISS single point with a search for lower states in our DFT code (267 atoms): 89 s on one H200.", "RPBE single point with a search for lower states in our DFT code, 4 runs (267 to 270 atoms): 93 to 286 s each on 32 vCPUs (AMD EPYC, AMD EPYC 9755, Intel Xeon).", "r²SCAN+rVV10 single point with a search for lower states in our DFT code, 4 runs (267 to 270 atoms): 155 to 214 s each on 32 vCPUs (AMD EPYC, AMD EPYC 9755, Intel Xeon).", "r²SCAN displacements of hydrogen in our DFT code, 3 runs (270 atoms): 327 to 1,571 s each on 16 vCPUs (AMD EPYC, Intel Xeon)."]}